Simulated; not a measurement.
{"formula": "AuIn3O6", "space_group": "P-1", "property": "Mössbauer parameters", "of": {"nucleus": "197Au"}, "method": {"name": "r²SCAN", "program": "dft", "known_error": "Those of linear gold(I) were 11 to 38% too small, and those of square-planar gold(III) up to 1.9 mm/s off, most of all where the measured one is near zero."}, "notes": ["Spin–orbit coupling is left out, which can move the gradients at and beside Au and In. In our tests it moved some heavy elements' by next to nothing, and Bi's in Bi₂Se₃ by over half.", "The remaining notes are on the crystal's structure and ground state.", "The gap of an oxide of Zn, Cd, In or tetravalent Sn in r²SCAN is often half the real one."], "values": {"sites": {"Au": {"isomer_shift_mm_per_s": null, "quadrupole_splitting_mm_per_s": 1.1, "Vzz_1e21_V_per_m2": 9.46, "asymmetry": 0.76, "Vzz_axis": "at 88° to its shortest bond (to O)"}}}, "structure": {"cell": {"a": 3.348, "b": 5.414, "c": 6.964, "alpha": 88.53, "beta": 78.33, "gamma": 89.06}, "sites": [["Au", "1a", 0, 0, 0], ["In", "1b", 0, 0, 0.5], ["In", "2i", 0.3833, 0.5277, 0.7626], ["O", "2i", 0.1162, 0.1949, 0.2223], ["O", "2i", 0.1775, 0.6717, 0.0938], ["O", "2i", 0.4715, 0.255, 0.5409]], "relaxed_in": "r²SCAN", "starting_structure": "a calculated one, made by putting other elements into a structure from the Materials Project or the Crystallography Open Database and relaxing it with the learned potential PET-OMat"}, "ground_state": {"method": "r²SCAN", "program": "dft", "energy_above_hull_meV_per_atom": 31, "magnetic_order": "none"}, "notes_on_the_results": {"notes": ["The parameters are for atoms at rest. Velocities are for the γ ray of 77.3 keV. The splitting has the sign of eQVzz, for the ground level's tabulated quadrupole moment Q of +547 mb (Stone, IAEA, INDC(NDS)-0833, 2021).", "At Au the isomer shift comes out as +1.08 mm/s.", "By Löwdin's projections in the DFT code, Au's d orbitals hold 9.02 electrons, and dxy + dx²−y² − (dxz + dyz)/2 − dz² is −0.70, with z along the axis of Vzz. These counts move charge from anions to cations, so they compare only between sites with like neighbours, and to about 0.03 electron. A positive imbalance makes Vzz more positive, but uneven p orbitals, which aren't counted, often outweigh it.", "The isomer shift is against a source in Pt, from the density at the nucleus by a straight line that is fitted to the measured shifts of 12 sites. It misses those by nearly a fifth of their range, so the shift isn't given as a value."]}, "run_times": {"this_property": ["r²SCAN single point with electric field gradients (10 atoms, 330 k-points): 25 s on 4 vCPUs (Intel Xeon).", "r²SCAN single point (10 atoms, 330 k-points): 9 s on 16 vCPUs (AMD EPYC).", "Together these used 4.1 vCPU-minutes."]}}